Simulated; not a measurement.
{"material": "amorphous Hf₄₀Ba₃₄La₂₆ oxide", "nominal_atomic_percent": {"Ba": 13.44, "Hf": 15.81, "La": 10.28, "O": 60.47}, "how_its_cells_were_made": "The learned potential PET-MAD-S 1.6 cooled 6 melts of about 98 atoms (starting temperature 4500 K) at 98 to 99 K/ps, with its pressure corrected to DFT's, to 45% of their starting temperature, and then to 300 K in a few ps. VASP, in r²SCAN+rVV10 without spin, then relaxed each glass's atoms and volume at 0 K. Springs kept the hot anions from pairing. So fast a quench leaves more disorder than a real glass has, and the composition may really crystallise or unmix.", "cell": "Number 3 of 6. One cell's values scatter about the glass's.", "atoms_in_the_cell": {"Ba": 13, "Hf": 15, "La": 10, "O": 58}, "structure": {"method": "A learned potential's quench, last relaxed in r²SCAN+rVV10 by our DFT code.", "cubic_cell_side_angstrom": 11.673, "positions_angstrom": {"Ba": [[8.06, 6.52, 9.57], [4.71, 7.15, 10.57], [11.23, 6.85, 3.4], [0.52, 8.42, 6.26], [4.15, 1.71, 6.43], [0.13, 0.75, 11.42], [5.47, 11.03, 3.67], [10.78, 4.07, 0.74], [7.65, 8.1, 6.04], [0.31, 6.65, 9.46], [3.89, 6.28, 7.42], [0.8, 10.74, 3.58], [8.23, 1.01, 6.23]], "Hf": [[7.64, 7.01, 2.35], [2.23, 3.51, 9.98], [6.02, 3.36, 9.0], [10.03, 3.11, 9.19], [8.37, 4.14, 3.22], [9.45, 5.0, 6.12], [2.31, 5.66, 0.72], [9.94, 10.29, 8.81], [3.04, 1.17, 1.83], [6.17, 4.8, 5.36], [2.2, 9.34, 0.62], [2.0, 9.96, 9.13], [11.47, 2.45, 4.16], [0.81, 4.62, 6.45], [8.88, 9.9, 3.25]], "La": [[8.53, 1.02, 1.72], [5.81, 9.8, 0.57], [3.87, 7.54, 3.68], [5.74, 10.23, 8.07], [0.4, 1.11, 7.38], [2.74, 3.98, 3.63], [4.28, 0.79, 10.32], [10.38, 9.2, 0.32], [7.83, 0.85, 9.96], [5.57, 4.05, 0.84]], "O": [[1.77, 4.71, 8.22], [4.65, 0.25, 1.06], [11.1, 4.36, 4.72], [10.58, 3.48, 7.19], [5.71, 11.19, 6.05], [9.6, 2.17, 11.06], [9.3, 8.16, 2.07], [6.67, 7.37, 0.68], [1.4, 2.8, 5.65], [6.19, 10.85, 10.29], [8.05, 2.99, 8.73], [10.25, 10.91, 2.07], [6.0, 1.23, 8.37], [5.37, 6.63, 5.4], [7.26, 2.91, 2.14], [0.77, 9.88, 10.73], [8.21, 10.3, 7.86], [9.84, 2.67, 2.94], [11.05, 0.89, 5.25], [11.1, 6.15, 6.76], [8.91, 6.07, 4.47], [8.99, 5.46, 1.82], [2.26, 8.26, 8.23], [7.99, 3.66, 5.21], [1.85, 11.23, 1.31], [6.12, 4.98, 10.16], [3.34, 0.77, 3.72], [4.77, 3.66, 4.7], [6.11, 2.3, 10.91], [2.23, 7.39, 11.45], [1.03, 4.78, 11.06], [2.19, 8.68, 4.48], [0.43, 2.47, 9.39], [6.66, 5.36, 3.2], [8.08, 11.65, 3.87], [3.57, 4.74, 11.1], [1.06, 5.18, 2.18], [7.65, 10.6, 1.44], [9.99, 0.8, 8.38], [2.1, 5.69, 5.39], [10.01, 8.44, 9.58], [3.78, 5.81, 2.13], [9.6, 10.95, 10.63], [3.47, 9.88, 10.57], [7.09, 8.63, 3.5], [1.07, 2.09, 2.69], [5.81, 7.98, 8.4], [2.43, 1.93, 11.3], [3.86, 8.97, 1.76], [5.63, 4.19, 7.19], [2.73, 11.64, 8.32], [10.07, 4.91, 9.92], [0.61, 8.68, 1.65], [8.04, 5.87, 7.12], [3.77, 3.05, 1.81], [3.92, 2.87, 9.03], [0.18, 10.39, 8.0], [10.05, 9.24, 4.69]]}}, "density": {"method": "The volume that VASP's r²SCAN+rVV10 gave after the learned potential's quench.", "known_error": "It was 4% from the measured density (root mean square) in 45 oxide glasses and dense films.", "g_per_cm3": 7.08}, "thermal_conductivity": {"method": "Calculated by the harmonic theory of Allen and Feldman, in r²SCAN+rVV10 without spin, by our plane-wave PAW DFT code. That relaxed the cell's atoms again at its volume, to 0.003 eV/Å, and found its force constants by perturbation theory, at 500 eV and Γ. They were interpolated to 4×4×4 wavevectors, with the long-ranged forces of the Born charges. A mode's diffusivity sums its couplings to the others by the heat flux, and we gave that sum's delta function a Gaussian's standard deviation of 0.85 meV, which is four spacings of the lower half of the modes. The modes have Bose–Einstein statistics, and the structure is frozen at every temperature. Anharmonicity, the long free paths of sound waves, any electrons' heat and a film's interfaces are left out.", "known_error": "It usually reads low, and it failed its check on films. For about 55 bulk oxide glasses at room temperature, it gave a median 0.8 of the measured value, and 0.65 to 1.1 for eight in ten. About a quarter of those were measured as diffusivities, which we multiplied by our own heat capacities. For 19 oxide and nitride films the median was 0.8 too, but that range was 0.5 to 1.6, and it predicted the changes between one laboratory's films no better than assuming none. In–Zn and In–Ga–Zn oxides read 0.45 to 0.75, and no oxide of Hf or Zr could be checked. Other temperatures are nearly unchecked, and the cold values can be much lower still, as Si₃N₄'s was at 100 K.", "cautions": ["Some of these results are doubtful; see the notes after them."], "at_300_k_w_per_m_k": 0.629, "along_x_y_and_z_at_300_k_w_per_m_k": [0.675, 0.583, 0.628], "by_temperature_w_per_m_k": {"100 K": 0.367, "150 K": 0.473, "200 K": 0.546, "250 K": 0.595, "300 K": 0.629, "400 K": 0.669, "500 K": 0.691, "600 K": 0.703}, "notes_on_the_results": {"cautions": ["In this cell, some interpolated modes away from Γ are imaginary, and are left out."]}}, "dielectric_response": {"method": "Perturbation theory in r²SCAN+rVV10 by our DFT code, on a shifted 2×2×2 mesh, with the ions' part from the harmonic modes at Γ. One soft mode can dominate that part in a cell.", "known_error": "These weren't themselves checked against measurements. In 356 oxide cells both constants were a median 2% above those of a method in VASP, whose static constant erred by about 25% against measured oxides. That one was 1.6 to 1.8 times too high for five of nine films with much La or Zr, and only 0.4 to 0.6 of the four highest measured constants, those of Nb₂O₅, SrTa₂O₆, LaLuO₃ and a bismuth borate.", "electronic_dielectric_constant": 3.95, "static_dielectric_constant": 19.6, "mean_born_charges_e": {"Ba": 2.76, "Hf": 4.53, "La": 4.09, "O": -2.49}}, "run_times": ["r²SCAN+rVV10 relaxation, perturbation theory with a field and Allen–Feldman sums in our DFT code (96 atoms): 756 s on 16 vCPUs (AMD EPYC)."]}